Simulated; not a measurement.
{"formula": "HfB2O5", "space_group": "P2_1/c", "property": "the elastic constants, and the bulk, shear and Young's moduli", "method": {"name": "small strains, starting from the crystal as relaxed in rVV10", "program": "VASP 6.6.1", "run_in": "rVV10", "as_run": ["VASP strained the relaxed crystal, in rVV10."], "in_general": "The cell is strained slightly along each independent direction, its atoms are relaxed, and the elastic constants are read from the stresses, in the ground state's own method and magnetic order. The moduli are Hill's means for a dense polycrystal at 0 K. They say how a perfect crystal gives at first, and nothing of when it yields or breaks. Our DFT code, VASP or ABINIT gives the forces and stresses, and our own scripts fit the constants to them. Outside our DFT code they also relax the atoms, and they correct VASP's stress for its cutoff."}, "notes": ["VASP strained the relaxed crystal, in rVV10."], "structure": {"cell": {"a": 4.428, "b": 6.981, "c": 9.061, "beta": 90.82}, "sites": [["Hf", "4e", 0.002, 0.1131, 0.1708], ["B", "4e", 0.4651, 0.0862, 0.6654], ["B", "4e", 0.4729, 0.7294, 0.5766], ["O", "4e", 0.2138, 0.5895, 0.8214], ["O", "4e", 0.2326, 0.5972, 0.5322], ["O", "4e", 0.3041, 0.1557, 0.8075], ["O", "4e", 0.3289, 0.6049, 0.1503], ["O", "4e", 0.3467, 0.2208, 0.5539]], "relaxed_in": "rVV10", "starting_structure": "a calculated one from the Materials Project"}, "values": {"bulk_modulus_in_GPa": 223, "shear_modulus_in_GPa": 135, "Young's_modulus_in_GPa": 338}, "notes_on_the_results": {"notes": ["Elastic constants in GPa (atoms relaxed under strains of about 1%, x along a and y in the plane of a and b): C₁₁ = 389, C₁₂ = 137, C₁₃ = 105, C₂₂ = 430, C₂₃ = 149, C₃₃ = 423, C₄₄ = 144, C₅₅ = 128, C₆₆ = 125, C₁₅ = −24.9, C₂₅ = −1.0, C₃₅ = −22.7, C₄₆ = −8.4.", "A polycrystal, by Hill's mean: bulk modulus 223 GPa, shear modulus 135 GPa, Young's modulus 338 GPa, Poisson's ratio 0.25."]}, "run_times": {"this_calculation": ["The learned potential PET-OMat, finite-difference Hessian to precondition DFT's relaxation, 9 runs (32 atoms): 10 to 22 s each on 4 vCPUs (AMD EPYC), summing to 2.7 min.", "VASP, rVV10 relaxation in a fixed cell for the elastic constants, 9 runs (32 atoms, 72 k-points): from 4.8 min (2 steps) to 22 min (4 steps) on 32 vCPUs, summing to 95 min.", "Together these used 51 vCPU-hours."]}}